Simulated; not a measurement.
{"series": "exchange with a surface group, as the face changes (reaction: CH₄(g) + H* → CH₃* + H₂(g); crystal: 4H-SiC; cover of the other sites: H)", "what_changes": "the face", "about": "These values are gathered from the members' own records, and the series may have further members that aren't given here. A pair of members is compared in the methods that have both. The methods disagree on it if two put it in opposite orders, each by more than any stated margin, and it's otherwise too close to tell if one is within that margin. Signs are counted likewise. A percentage is null where the mean size is within the margin. Agreement between methods doesn't show that they're right.", "quantities": [{"quantity": "the barrier from the lowest earlier minimum on the surface to the saddle, in eV", "methods_and_checks": [{"for": ["(000-1) with bilayer steps, at a surface Si atom at a step's edge", "(0001), at a surface Si atom"], "about": "Plane-wave PAW DFT on slabs in the DFT code, with no zero-point terms. A learned potential proposed the structures, r²SCAN+rVV10 converged them, and any other method is a single point on those. This sort of step hasn't been checked against measurements. Where 17 of our saddles' energies from the gas were set against experiments, mostly for small molecules on silicon and metals, r²SCAN+rVV10 was off by 0.38 eV on average (70% of their mean size), and too low in 16. On the same structures the error was 0.30 eV (55%) in rev-vdW-DF2, 0.28 eV (51%) in RPBE. RPBE has no dispersion term, so can put a state that dispersion binds, as it does a large adsorbed molecule, far too high. The methods' agreement is therefore also counted without it. A value “on a cluster” is a hybrid's on the slab, corrected to the named method on a cluster that is cut from it, and so isn't independent of that hybrid's."}, {"for": ["(0001) with bilayer steps, at a surface C atom at a step's edge"], "about": "Plane-wave PAW DFT on slabs in the DFT code, with no zero-point terms. A learned potential proposed the structures, r²SCAN+rVV10 converged them, and any other method is a single point on those. This sort of step hasn't been checked against measurements. Where 17 of our saddles' energies from the gas were set against experiments, mostly for small molecules on silicon and metals, r²SCAN+rVV10 was off by 0.38 eV on average (70% of their mean size), and too low in 16. On the same structures the error was 0.30 eV (55%) in rev-vdW-DF2, 0.28 eV (51%) in RPBE. RPBE has no dispersion term, so can put a state that dispersion binds, as it does a large adsorbed molecule, far too high. The methods' agreement is therefore also counted without it."}], "members": [{"member": "(000-1) with bilayer steps, at a surface Si atom at a step's edge", "r²SCAN+rVV10": 3.54, "CCSD(T) on a cluster": 3.85, "HSE06-D3(BJ)": 3.59, "rev-vdW-DF2": 3.48, "RPBE": 3.66, "ωB97M-V": 3.79}, {"member": "(0001) with bilayer steps, at a surface C atom at a step's edge", "note": "No path was found."}, {"member": "(0001), at a surface Si atom", "r²SCAN+rVV10": 3.34, "CCSD(T) on a cluster": 3.71, "HSE06-D3(BJ)": 3.28, "rev-vdW-DF2": 3.3, "RPBE": 3.68, "ωB97M-V": 3.59}], "agreement": {"margin": 0.03, "all methods but CCSD(T) on a cluster and RPBE": {"on_each_member's_sign": {"agree": 2, "disagree": 0}, "on_each_pair's_order": {"agree": 1, "disagree": 0}}, "all methods": {"on_each_member's_sign": {"agree": 2, "disagree": 0}, "on_each_pair's_order": {"agree": 0, "disagree": 0, "too_close_to_tell": 1}}, "HSE06-D3(BJ) against r²SCAN+rVV10": {"on_each_member's_sign": {"agree": 2, "disagree": 0}, "on_each_pair's_order": {"agree": 1, "disagree": 0}, "mean_difference": -0.005, "mean_absolute_difference_as_percent_of_the_mean_size": 1.6, "mean_absolute_difference_in_changes_between_members_as_percent_of_their_mean_size": 55.0}, "rev-vdW-DF2 against r²SCAN+rVV10": {"on_each_member's_sign": {"agree": 2, "disagree": 0}, "on_each_pair's_order": {"agree": 1, "disagree": 0}, "mean_difference": -0.05, "mean_absolute_difference_as_percent_of_the_mean_size": 1.5, "mean_absolute_difference_in_changes_between_members_as_percent_of_their_mean_size": 10.0}, "ωB97M-V against r²SCAN+rVV10": {"on_each_member's_sign": {"agree": 2, "disagree": 0}, "on_each_pair's_order": {"agree": 1, "disagree": 0}, "mean_difference": 0.25, "mean_absolute_difference_as_percent_of_the_mean_size": 7.3, "mean_absolute_difference_in_changes_between_members_as_percent_of_their_mean_size": 0.0}, "CCSD(T) on a cluster against r²SCAN+rVV10": {"on_each_member's_sign": {"agree": 2, "disagree": 0}, "on_each_pair's_order": {"agree": 1, "disagree": 0}, "mean_difference": 0.34, "mean_absolute_difference_as_percent_of_the_mean_size": 9.9, "mean_absolute_difference_in_changes_between_members_as_percent_of_their_mean_size": 30.0}, "RPBE against r²SCAN+rVV10": {"on_each_member's_sign": {"agree": 2, "disagree": 0}, "on_each_pair's_order": {"agree": 0, "disagree": 0, "too_close_to_tell": 1}, "mean_difference": 0.23, "mean_absolute_difference_as_percent_of_the_mean_size": 6.7, "mean_absolute_difference_in_changes_between_members_as_percent_of_their_mean_size": 110.0}}}, {"quantity": "the largest rise on the whole way from the reactants to the products, any desorption included, in eV", "methods_and_checks": [{"for": ["(000-1) with bilayer steps, at a surface Si atom at a step's edge", "(0001), at a surface Si atom"], "about": "Plane-wave PAW DFT on slabs in the DFT code, with no zero-point terms. A learned potential proposed the structures, r²SCAN+rVV10 converged them, and any other method is a single point on those. This sort of step hasn't been checked against measurements. Where 17 of our saddles' energies from the gas were set against experiments, mostly for small molecules on silicon and metals, r²SCAN+rVV10 was off by 0.38 eV on average (70% of their mean size), and too low in 16. On the same structures the error was 0.30 eV (55%) in rev-vdW-DF2, 0.28 eV (51%) in RPBE. RPBE has no dispersion term, so can put a state that dispersion binds, as it does a large adsorbed molecule, far too high. The methods' agreement is therefore also counted without it. A value “on a cluster” is a hybrid's on the slab, corrected to the named method on a cluster that is cut from it, and so isn't independent of that hybrid's."}, {"for": ["(0001) with bilayer steps, at a surface C atom at a step's edge"], "about": "Plane-wave PAW DFT on slabs in the DFT code, with no zero-point terms. A learned potential proposed the structures, r²SCAN+rVV10 converged them, and any other method is a single point on those. This sort of step hasn't been checked against measurements. Where 17 of our saddles' energies from the gas were set against experiments, mostly for small molecules on silicon and metals, r²SCAN+rVV10 was off by 0.38 eV on average (70% of their mean size), and too low in 16. On the same structures the error was 0.30 eV (55%) in rev-vdW-DF2, 0.28 eV (51%) in RPBE. RPBE has no dispersion term, so can put a state that dispersion binds, as it does a large adsorbed molecule, far too high. The methods' agreement is therefore also counted without it."}], "members": [{"member": "(000-1) with bilayer steps, at a surface Si atom at a step's edge", "r²SCAN+rVV10": 3.54, "CCSD(T) on a cluster": 3.85, "HSE06-D3(BJ)": 3.59, "rev-vdW-DF2": 3.48, "RPBE": 3.75, "ωB97M-V": 3.79}, {"member": "(0001) with bilayer steps, at a surface C atom at a step's edge", "note": "No path was found."}, {"member": "(0001), at a surface Si atom", "r²SCAN+rVV10": 3.34, "CCSD(T) on a cluster": 3.71, "HSE06-D3(BJ)": 3.28, "rev-vdW-DF2": 3.3, "RPBE": 3.71, "ωB97M-V": 3.59}], "agreement": {"margin": 0.03, "all methods but CCSD(T) on a cluster and RPBE": {"on_each_member's_sign": {"agree": 2, "disagree": 0}, "on_each_pair's_order": {"agree": 1, "disagree": 0}}, "all methods": {"on_each_member's_sign": {"agree": 2, "disagree": 0}, "on_each_pair's_order": {"agree": 1, "disagree": 0}}, "HSE06-D3(BJ) against r²SCAN+rVV10": {"on_each_member's_sign": {"agree": 2, "disagree": 0}, "on_each_pair's_order": {"agree": 1, "disagree": 0}, "mean_difference": -0.005, "mean_absolute_difference_as_percent_of_the_mean_size": 1.6, "mean_absolute_difference_in_changes_between_members_as_percent_of_their_mean_size": 55.0}, "rev-vdW-DF2 against r²SCAN+rVV10": {"on_each_member's_sign": {"agree": 2, "disagree": 0}, "on_each_pair's_order": {"agree": 1, "disagree": 0}, "mean_difference": -0.05, "mean_absolute_difference_as_percent_of_the_mean_size": 1.5, "mean_absolute_difference_in_changes_between_members_as_percent_of_their_mean_size": 10.0}, "ωB97M-V against r²SCAN+rVV10": {"on_each_member's_sign": {"agree": 2, "disagree": 0}, "on_each_pair's_order": {"agree": 1, "disagree": 0}, "mean_difference": 0.25, "mean_absolute_difference_as_percent_of_the_mean_size": 7.3, "mean_absolute_difference_in_changes_between_members_as_percent_of_their_mean_size": 0.0}, "CCSD(T) on a cluster against r²SCAN+rVV10": {"on_each_member's_sign": {"agree": 2, "disagree": 0}, "on_each_pair's_order": {"agree": 1, "disagree": 0}, "mean_difference": 0.34, "mean_absolute_difference_as_percent_of_the_mean_size": 9.9, "mean_absolute_difference_in_changes_between_members_as_percent_of_their_mean_size": 30.0}, "RPBE against r²SCAN+rVV10": {"on_each_member's_sign": {"agree": 2, "disagree": 0}, "on_each_pair's_order": {"agree": 1, "disagree": 0}, "mean_difference": 0.29, "mean_absolute_difference_as_percent_of_the_mean_size": 8.4, "mean_absolute_difference_in_changes_between_members_as_percent_of_their_mean_size": 80.0}}}, {"quantity": "the saddle's energy from the gas, in eV", "methods_and_checks": [{"for": ["(000-1) with bilayer steps, at a surface Si atom at a step's edge", "(0001), at a surface Si atom"], "about": "Plane-wave PAW DFT on slabs in the DFT code, with no zero-point terms. A learned potential proposed the structures, r²SCAN+rVV10 converged them, and any other method is a single point on those. This sort of step hasn't been checked against measurements. Where 17 of our saddles' energies from the gas were set against experiments, mostly for small molecules on silicon and metals, r²SCAN+rVV10 was off by 0.38 eV on average (70% of their mean size), and too low in 16. On the same structures the error was 0.30 eV (55%) in rev-vdW-DF2, 0.28 eV (51%) in RPBE. RPBE has no dispersion term, so can put a state that dispersion binds, as it does a large adsorbed molecule, far too high. The methods' agreement is therefore also counted without it. A value “on a cluster” is a hybrid's on the slab, corrected to the named method on a cluster that is cut from it, and so isn't independent of that hybrid's."}, {"for": ["(0001) with bilayer steps, at a surface C atom at a step's edge"], "about": "Plane-wave PAW DFT on slabs in the DFT code, with no zero-point terms. A learned potential proposed the structures, r²SCAN+rVV10 converged them, and any other method is a single point on those. This sort of step hasn't been checked against measurements. Where 17 of our saddles' energies from the gas were set against experiments, mostly for small molecules on silicon and metals, r²SCAN+rVV10 was off by 0.38 eV on average (70% of their mean size), and too low in 16. On the same structures the error was 0.30 eV (55%) in rev-vdW-DF2, 0.28 eV (51%) in RPBE. RPBE has no dispersion term, so can put a state that dispersion binds, as it does a large adsorbed molecule, far too high. The methods' agreement is therefore also counted without it."}], "members": [{"member": "(000-1) with bilayer steps, at a surface Si atom at a step's edge", "r²SCAN+rVV10": 3.39, "CCSD(T) on a cluster": 3.67, "HSE06-D3(BJ)": 3.4, "rev-vdW-DF2": 3.33, "RPBE": 3.75, "ωB97M-V": 3.62}, {"member": "(0001) with bilayer steps, at a surface C atom at a step's edge", "note": "No path was found."}, {"member": "(0001), at a surface Si atom", "r²SCAN+rVV10": 3.26, "CCSD(T) on a cluster": 3.6, "HSE06-D3(BJ)": 3.16, "rev-vdW-DF2": 3.21, "RPBE": 3.71, "ωB97M-V": 3.48}], "agreement": {"margin": 0.03, "all methods but CCSD(T) on a cluster and RPBE": {"on_each_member's_sign": {"agree": 2, "disagree": 0}, "on_each_pair's_order": {"agree": 1, "disagree": 0}}, "all methods": {"on_each_member's_sign": {"agree": 2, "disagree": 0}, "on_each_pair's_order": {"agree": 1, "disagree": 0}}, "HSE06-D3(BJ) against r²SCAN+rVV10": {"on_each_member's_sign": {"agree": 2, "disagree": 0}, "on_each_pair's_order": {"agree": 1, "disagree": 0}, "mean_difference": -0.045, "mean_absolute_difference_as_percent_of_the_mean_size": 1.7, "mean_absolute_difference_in_changes_between_members_as_percent_of_their_mean_size": 84.6}, "rev-vdW-DF2 against r²SCAN+rVV10": {"on_each_member's_sign": {"agree": 2, "disagree": 0}, "on_each_pair's_order": {"agree": 1, "disagree": 0}, "mean_difference": -0.055, "mean_absolute_difference_as_percent_of_the_mean_size": 1.7, "mean_absolute_difference_in_changes_between_members_as_percent_of_their_mean_size": 7.7}, "ωB97M-V against r²SCAN+rVV10": {"on_each_member's_sign": {"agree": 2, "disagree": 0}, "on_each_pair's_order": {"agree": 1, "disagree": 0}, "mean_difference": 0.225, "mean_absolute_difference_as_percent_of_the_mean_size": 6.8, "mean_absolute_difference_in_changes_between_members_as_percent_of_their_mean_size": 7.7}, "CCSD(T) on a cluster against r²SCAN+rVV10": {"on_each_member's_sign": {"agree": 2, "disagree": 0}, "on_each_pair's_order": {"agree": 1, "disagree": 0}, "mean_difference": 0.31, "mean_absolute_difference_as_percent_of_the_mean_size": 9.3, "mean_absolute_difference_in_changes_between_members_as_percent_of_their_mean_size": 46.2}, "RPBE against r²SCAN+rVV10": {"on_each_member's_sign": {"agree": 2, "disagree": 0}, "on_each_pair's_order": {"agree": 1, "disagree": 0}, "mean_difference": 0.405, "mean_absolute_difference_as_percent_of_the_mean_size": 12.2, "mean_absolute_difference_in_changes_between_members_as_percent_of_their_mean_size": 69.2}}}, {"quantity": "the adsorption energy, in eV", "methods_and_checks": [{"for": ["(000-1) with bilayer steps, at a surface Si atom at a step's edge", "(0001), at a surface Si atom"], "about": "Plane-wave PAW DFT on slabs in the DFT code, with no zero-point terms. A learned potential proposed the structures, r²SCAN+rVV10 converged them, and any other method is a single point on those. This sort of step hasn't been checked against measurements. Where 17 of our saddles' energies from the gas were set against experiments, mostly for small molecules on silicon and metals, r²SCAN+rVV10 was off by 0.38 eV on average (70% of their mean size), and too low in 16. On the same structures the error was 0.30 eV (55%) in rev-vdW-DF2, 0.28 eV (51%) in RPBE. RPBE has no dispersion term, so can put a state that dispersion binds, as it does a large adsorbed molecule, far too high. The methods' agreement is therefore also counted without it. A value “on a cluster” is a hybrid's on the slab, corrected to the named method on a cluster that is cut from it, and so isn't independent of that hybrid's."}, {"for": ["(0001) with bilayer steps, at a surface C atom at a step's edge"], "about": "Plane-wave PAW DFT on slabs in the DFT code, with no zero-point terms. A learned potential proposed the structures, r²SCAN+rVV10 converged them, and any other method is a single point on those. This sort of step hasn't been checked against measurements. Where 17 of our saddles' energies from the gas were set against experiments, mostly for small molecules on silicon and metals, r²SCAN+rVV10 was off by 0.38 eV on average (70% of their mean size), and too low in 16. On the same structures the error was 0.30 eV (55%) in rev-vdW-DF2, 0.28 eV (51%) in RPBE. RPBE has no dispersion term, so can put a state that dispersion binds, as it does a large adsorbed molecule, far too high. The methods' agreement is therefore also counted without it."}], "members": [{"member": "(000-1) with bilayer steps, at a surface Si atom at a step's edge", "r²SCAN+rVV10": -0.14, "CCSD(T) on a cluster": -0.18, "HSE06-D3(BJ)": -0.19, "rev-vdW-DF2": -0.15, "RPBE": 0.09, "ωB97M-V": -0.18}, {"member": "(0001) with bilayer steps, at a surface C atom at a step's edge", "r²SCAN+rVV10": -0.14, "HSE06-D3(BJ)": -0.17, "rev-vdW-DF2": -0.14, "RPBE": 0.07, "ωB97M-V": -0.17}, {"member": "(0001), at a surface Si atom", "r²SCAN+rVV10": -0.08, "CCSD(T) on a cluster": -0.11, "HSE06-D3(BJ)": -0.12, "rev-vdW-DF2": -0.09, "RPBE": 0.03, "ωB97M-V": -0.11}], "agreement": {"margin": 0.03, "all methods but CCSD(T) on a cluster and RPBE": {"on_each_member's_sign": {"agree": 3, "disagree": 0}, "on_each_pair's_order": {"agree": 2, "disagree": 0, "too_close_to_tell": 1}}, "all methods": {"on_each_member's_sign": {"agree": 0, "disagree": 2, "too_close_to_tell": 1}, "on_each_pair's_order": {"agree": 0, "disagree": 2, "too_close_to_tell": 1}}, "HSE06-D3(BJ) against r²SCAN+rVV10": {"on_each_member's_sign": {"agree": 3, "disagree": 0}, "on_each_pair's_order": {"agree": 2, "disagree": 0, "too_close_to_tell": 1}, "mean_difference": -0.04, "mean_absolute_difference_as_percent_of_the_mean_size": 33.3, "mean_absolute_difference_in_changes_between_members_as_percent_of_their_mean_size": 33.3}, "rev-vdW-DF2 against r²SCAN+rVV10": {"on_each_member's_sign": {"agree": 3, "disagree": 0}, "on_each_pair's_order": {"agree": 2, "disagree": 0, "too_close_to_tell": 1}, "mean_difference": -0.00667, "mean_absolute_difference_as_percent_of_the_mean_size": 5.6, "mean_absolute_difference_in_changes_between_members_as_percent_of_their_mean_size": 16.7}, "ωB97M-V against r²SCAN+rVV10": {"on_each_member's_sign": {"agree": 3, "disagree": 0}, "on_each_pair's_order": {"agree": 2, "disagree": 0, "too_close_to_tell": 1}, "mean_difference": -0.0333, "mean_absolute_difference_as_percent_of_the_mean_size": 27.8, "mean_absolute_difference_in_changes_between_members_as_percent_of_their_mean_size": 16.7}, "RPBE against r²SCAN+rVV10": {"on_each_member's_sign": {"agree": 0, "disagree": 2, "too_close_to_tell": 1}, "on_each_pair's_order": {"agree": 0, "disagree": 2, "too_close_to_tell": 1}, "mean_difference": 0.183, "mean_absolute_difference_as_percent_of_the_mean_size": 152.8, "mean_absolute_difference_in_changes_between_members_as_percent_of_their_mean_size": 200.0}, "CCSD(T) on a cluster against r²SCAN+rVV10": {"on_each_member's_sign": {"agree": 2, "disagree": 0}, "on_each_pair's_order": {"agree": 1, "disagree": 0}, "mean_difference": -0.035, "mean_absolute_difference_as_percent_of_the_mean_size": 31.8, "mean_absolute_difference_in_changes_between_members_as_percent_of_their_mean_size": 16.7}}}, {"quantity": "the reaction energy, in eV", "methods_and_checks": [{"for": ["(000-1) with bilayer steps, at a surface Si atom at a step's edge", "(0001), at a surface Si atom"], "about": "Plane-wave PAW DFT on slabs in the DFT code, with no zero-point terms. A learned potential proposed the structures, r²SCAN+rVV10 converged them, and any other method is a single point on those. This sort of step hasn't been checked against measurements. Where 17 of our saddles' energies from the gas were set against experiments, mostly for small molecules on silicon and metals, r²SCAN+rVV10 was off by 0.38 eV on average (70% of their mean size), and too low in 16. On the same structures the error was 0.30 eV (55%) in rev-vdW-DF2, 0.28 eV (51%) in RPBE. RPBE has no dispersion term, so can put a state that dispersion binds, as it does a large adsorbed molecule, far too high. The methods' agreement is therefore also counted without it. A value “on a cluster” is a hybrid's on the slab, corrected to the named method on a cluster that is cut from it, and so isn't independent of that hybrid's."}, {"for": ["(0001) with bilayer steps, at a surface C atom at a step's edge"], "about": "Plane-wave PAW DFT on slabs in the DFT code, with no zero-point terms. A learned potential proposed the structures, r²SCAN+rVV10 converged them, and any other method is a single point on those. This sort of step hasn't been checked against measurements. Where 17 of our saddles' energies from the gas were set against experiments, mostly for small molecules on silicon and metals, r²SCAN+rVV10 was off by 0.38 eV on average (70% of their mean size), and too low in 16. On the same structures the error was 0.30 eV (55%) in rev-vdW-DF2, 0.28 eV (51%) in RPBE. RPBE has no dispersion term, so can put a state that dispersion binds, as it does a large adsorbed molecule, far too high. The methods' agreement is therefore also counted without it."}], "members": [{"member": "(000-1) with bilayer steps, at a surface Si atom at a step's edge", "r²SCAN+rVV10": 0.37, "CCSD(T) on a cluster": 0.36, "HSE06-D3(BJ)": 0.37, "rev-vdW-DF2": 0.35, "RPBE": 0.69, "ωB97M-V": 0.35}, {"member": "(0001) with bilayer steps, at a surface C atom at a step's edge", "r²SCAN+rVV10": 1.23, "HSE06-D3(BJ)": 1.18, "rev-vdW-DF2": 1.1, "RPBE": 1.54, "ωB97M-V": 1.19}, {"member": "(0001), at a surface Si atom", "r²SCAN+rVV10": 0.18, "CCSD(T) on a cluster": 0.14, "HSE06-D3(BJ)": 0.16, "rev-vdW-DF2": 0.16, "RPBE": 0.52, "ωB97M-V": 0.13}], "agreement": {"margin": 0.03, "all methods but CCSD(T) on a cluster and RPBE": {"on_each_member's_sign": {"agree": 3, "disagree": 0}, "on_each_pair's_order": {"agree": 3, "disagree": 0}}, "all methods": {"on_each_member's_sign": {"agree": 3, "disagree": 0}, "on_each_pair's_order": {"agree": 3, "disagree": 0}}, "HSE06-D3(BJ) against r²SCAN+rVV10": {"on_each_member's_sign": {"agree": 3, "disagree": 0}, "on_each_pair's_order": {"agree": 3, "disagree": 0}, "mean_difference": -0.0233, "mean_absolute_difference_as_percent_of_the_mean_size": 3.9, "mean_absolute_difference_in_changes_between_members_as_percent_of_their_mean_size": 4.8}, "rev-vdW-DF2 against r²SCAN+rVV10": {"on_each_member's_sign": {"agree": 3, "disagree": 0}, "on_each_pair's_order": {"agree": 3, "disagree": 0}, "mean_difference": -0.0567, "mean_absolute_difference_as_percent_of_the_mean_size": 9.6, "mean_absolute_difference_in_changes_between_members_as_percent_of_their_mean_size": 10.5}, "ωB97M-V against r²SCAN+rVV10": {"on_each_member's_sign": {"agree": 3, "disagree": 0}, "on_each_pair's_order": {"agree": 3, "disagree": 0}, "mean_difference": -0.0367, "mean_absolute_difference_as_percent_of_the_mean_size": 6.2, "mean_absolute_difference_in_changes_between_members_as_percent_of_their_mean_size": 2.9}, "RPBE against r²SCAN+rVV10": {"on_each_member's_sign": {"agree": 3, "disagree": 0}, "on_each_pair's_order": {"agree": 3, "disagree": 0}, "mean_difference": 0.323, "mean_absolute_difference_as_percent_of_the_mean_size": 54.5, "mean_absolute_difference_in_changes_between_members_as_percent_of_their_mean_size": 2.9}, "CCSD(T) on a cluster against r²SCAN+rVV10": {"on_each_member's_sign": {"agree": 2, "disagree": 0}, "on_each_pair's_order": {"agree": 1, "disagree": 0}, "mean_difference": -0.025, "mean_absolute_difference_as_percent_of_the_mean_size": 9.1, "mean_absolute_difference_in_changes_between_members_as_percent_of_their_mean_size": 15.8}}}]}